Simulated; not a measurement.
{"formula": "Na3Cr(PO4)2", "space_group": "C2/m", "property": "orbital make-up of the electronic states", "method": {"name": "r²SCAN+U (U = 1 eV on Cr), with Löwdin's projections of the states", "program": "our DFT code", "known_error": "In our tests on eleven compounds of Cr to Ni, VASP's U, which acts on other orbitals than our DFT code's, gave the d states 1 to 9 points more of the valence edge, in one made the lowest empty state another band's, and moved the d states' centre up by up to 0.4 eV and the anion's p down by up to 0.6 in the five where those were compared, while another choice of orbitals often changes a share by 10 to 60% of itself."}, "notes": ["Our DFT code projects the states on free atoms' orbitals, made orthogonal by Löwdin's method, and our own script averages over energy, so counts and shares are approximate.", "A shell's centre is the mean energy of the middle 80% of its filled states, over all its element's atoms, and its marks are the means around their 10% and 90% points. Its count includes its share of the bonds, so a formally empty shell has one too.", "What a shell has below the lowest energy that is counted, as in the 2s bands of N, O and F, is left out, so its count can be short.", "Energies are from the valence-band top, and states are counted down to −12 eV. A shell may have gaps between its marks, so its centre is a mean and needn't be a level. Weight in a distant band can pull a mark far out, and the centre too.", "The U lowers the filled states of the shell that it acts on and raises the empty ones, so these figures depend on its size.", "The shares of the highest filled and the lowest empty state are means over any states that are degenerate with them. Those within 0.3 eV can differ, since a flatter band nearby can outweigh that state.", "The rest of the states lies in shells that aren't named, such as most elements' outer s, or in no orbital, as between the atoms. Most metals' empty p shells aren't projected on, so their neighbours' counts and shares take in part of that weight.", "The remaining notes are on the crystal's structure and ground state.", "In our tests on oxides, the gap in r²SCAN with a U missed measured ones by 0.5 eV on average, and was about as often too wide as too narrow.", "r²SCAN+U can choose the wrong magnetic order, or give one to a crystal that really has none."], "values": {"filled_shells": {"Cr 3d": {"electrons_per_atom": 4.0, "centre_eV": -2.23, "lower_mark_eV": -5.9, "upper_mark_eV": -0.3}, "P 3p": {"electrons_per_atom": 1.1, "centre_eV": -5.49, "lower_mark_eV": -6.5, "upper_mark_eV": -2.8}, "O 2p": {"electrons_per_atom": 5.1, "centre_eV": -3.23, "lower_mark_eV": -6.6, "upper_mark_eV": -1.0}}, "shares_within_0.3_eV_of_the_valence_band_top_percent": {"O 2p": 54, "Cr 3d": 43, "the rest": 3}, "shares_within_0.3_eV_of_the_conduction_band_bottom_percent": {"Cr 3d": 69, "O 2p": 18, "P 3p": 2, "the rest": 11}, "shares_of_the_highest_filled_state_percent": {"O 2p": 55, "Cr 3d": 42, "the rest": 3}, "shares_of_the_lowest_empty_state_percent": {"Cr 3d": 70, "O 2p": 17, "P 3p": 2, "the rest": 11}}, "structure": {"cell": {"a": 8.423, "b": 5.304, "c": 6.969, "beta": 90.79}, "sites": [["Na", "2a", 0, 0, 0], ["Na", "4i", 0.3064, 0, 0.7751], ["Cr", "2c", 0, 0, 0.5], ["P", "4i", 0.3467, 0, 0.2841], ["O", "4i", 0.2301, 0, 0.451], ["O", "4i", 0.2607, 0, 0.093], ["O", "8j", 0.0436, 0.2624, 0.7032]], "relaxed_in": "r²SCAN+U (U = 1 eV on Cr)", "starting_structure": "a calculated one, made by putting other elements into a structure from the Materials Project or the Crystallography Open Database and relaxing it with the learned potential PET-OMat"}, "ground_state": {"method": "r²SCAN+U", "program": "our DFT code", "energy_above_hull_meV_per_atom": 0, "magnetic_order": "antiferromagnetic"}, "run_times": {"this_property": ["Our DFT code, r²SCAN+U single point with density of states (28 atoms, 96 k-points, 832-point k-mesh for the density of states, spin-polarised): 3.5 min on 16 vCPUs (Intel Xeon)."]}}